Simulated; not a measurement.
{"fragment": "SiN(C(CH3)(NCH3))(CH3)", "formula": "SiC4H9N2", "face": "δ-Ni₂Si(100)", "about": "Part of a network of reactions for the thermal atomic layer deposition of Ni2Si on itself. The slab was cut from the crystal at rev-vdW-DF2's lattice (a = 5.016, b = 3.715, c = 7.040 Å), and is 6.9 Å thick, with its lowest 44% of atoms held and Ni outermost. In rev-vdW-DF2 it had the lowest surface energy, by only 1 to 3%, of 57 endings of 9 low-index faces that aren't polar, each in its smallest cell, at chemical potentials midway between those of the film's equilibria with its two neighbouring solids. In rev-vdW-DF2's tests of this slab with Cl, CO and an adatom, a finer k-mesh than the energies' moved an energy of adsorption by up to 0.007 eV (0.5%), a wider cell (where the site was the same) by 0.009 eV (0.7%), and more held layers by 0.07 eV (5.0%), where the percentages are of those energies' mean size. The film is taken to be this form of the crystal, though it may grow in another, or be amorphous.", "method": "Plane-wave PAW DFT. rev-vdW-DF2 made the structures and vibrations, from starts that learned potentials proposed, and r²SCAN+rVV10, optB88-vdW and RPBE are single points on those structures. optB88-vdW is close kin to rev-vdW-DF2, so their agreement shows little, and RPBE has no dispersion, so it binds large fragments too weakly. A star marks what is adsorbed. Each fragment is alone in its cell on a clean face, where a film that grows is crowded and rough. Energies are electronic, with no zero-point energy unless they say so. The slab is Ni48Si24, with its lowest 32 atoms held, in a cell of 1.05 nm² by 25 Å, with a dipole correction. Its k-mesh is 2×2 shifted for structures and 3×3 for energies, which are extrapolated from a Gaussian smearing of 0.2 eV. Each energy had a search for lower electronic states. rev-vdW-DF2's also tested for a magnet, and the other methods have spin only where it found one. Free molecules and solids were relaxed in rev-vdW-DF2 too, in cells and meshes of their own, and each method has one cutoff for them and the slab. Atoms count as bonded within 1.22 times the sum of their covalent radii plus 0.1 Å, and hollows of different stacking aren't told apart. Wavenumbers are with the slab held still, so by the reduced mass the stretch of a bond to one of its atoms is too low, by up to about half where that atom is much the lighter.", "search": "The learned potential PET-MAD relaxed 112 starts, which were made by docking it at random sites. It then tried 96 changes to the lowest. Another learned potential relaxed 144 more starts. DFT relaxed 5 of the proposed structures.", "known_errors": ["Against 9 binding energies of H, O and small molecules on Ru, Rh and Ir, derived from measurements, the mean absolute error was 0.33 eV (29% of the mean size) in rev-vdW-DF2, 0.49 (43%) in r²SCAN+rVV10, 0.33 (29%) in optB88-vdW and 0.29 (25%) in RPBE. In rev-vdW-DF2, all of them were too strong. RPBE's error is mostly that of NH₃ and two alkanes, which it binds too weakly or not at all. In rev-vdW-DF2, 7 differences between them of over 0.2 eV (0.61 on average) were 25% off, and 100% had the right sign. So rev-vdW-DF2 missed our pass mark (0.2 eV and 25%, with differences under 50% off and 85% right in sign). Trends between faces are barely tested. No measured case had a halogen, a precursor or a large ligand, or was on Mo or a compound.", "A random 75 early fragments were searched again, about three times as hard and from another seed. In rev-vdW-DF2 that found a state over 0.1 eV lower (3% of a mean formation energy) in 6 of them, by at most 0.8 eV. The larger ones among them had had about 50 to 65 starts on PET-MAD, where later ones have 112."], "first_starts_that_became_something_else_on_PET-MAD": {"[CH3][N]1[Si]2[N]([CH3])[C]12[CH3]*": 8, "cyclo[C(CH3)(NCH3)N(CH3)Si]*": 6, "[CH3][N]1[C]2([CH3])[N]3[CH3][Si]132*": 1}, "formation_energy_eV": {"reaction": "4 CH4(g) + 2 NH3(g) + SiH4(g) → SiN(C(CH3)(NCH3))(CH3)* + 8.5 H2(g)", "rev-vdW-DF2": 2.05, "r²SCAN+rVV10": 2.56, "optB88-vdW": 2.06, "RPBE": 3.95, "range": "1.90 eV, 72% of their mean size (0.51 eV without RPBE)", "signs": "agree"}, "in_rev-vdW-DF2": {"bonded": "N to 1 Ni; Si to 4 Ni and 1 Si", "bonds_to_the_slab_Å": {"N5–Ni(s)": [1.94], "Si16–Ni(s)": [2.3, 2.32, 2.37, 2.52], "Si16–Si(s)": [2.4]}, "own_bonds_Å": {"C1–N5": 1.46, "N5–C6": 1.32, "C6–C7": 1.5, "C6–N11": 1.36, "N11–C12": 1.46, "N11–Si16": 1.79}, "bader_charge_e": 0.23, "bader_charges_e": {"C1": 0.33, "N5": -1.09, "C6": 1.01, "C7": 0.02, "N11": -1.43, "C12": 0.34, "Si16": 0.88}, "work_function_eV": {"clean": 4.95, "with_it": 3.48}, "d_band_centre_of_the_bonded_atoms_when_clean_eV": -1.48, "largest_move_of_a_slab_atom_Å": 0.8, "wavenumbers_cm-1": "29 52 83 87 100 133 154 189 201 224 233 285 302 345 401 490 537 566 679 833 969 1005 1032 1073 1097 1113 1143 1184 1343 1358 1381 1406 1419 1430 1435 1448 1454 1460 1531 2861 2921 2953 2970 2983 3003 3018 3032 3069", "poses_and_their_eV_above_it_on_the_structures_mesh": [["N to 1 Ni; Si to 4 Ni and 1 Si", 0.0], ["N to 1 Ni; Si to 3 Ni and 1 Si", 0.07], ["N to 1 Ni (×2); Si to 4 Ni and 1 Si", 0.25]], "structure_Å": "C1 0.00 0.00 2.48; H2 -0.31 -0.20 3.52; H3 -0.59 -0.65 1.82; H4 1.06 -0.29 2.36; N5 -0.20 1.40 2.09; C6 -0.07 2.33 3.01; C7 0.34 2.01 4.43; H8 1.17 1.29 4.43; H9 -0.49 1.56 4.99; H10 0.67 2.91 4.96; N11 -0.31 3.63 2.67; C12 -0.21 4.74 3.61; H13 -0.53 5.65 3.09; H14 0.82 4.89 3.95; H15 -0.87 4.60 4.49; Si16 -0.81 3.93 0.98; Ni(s) -0.46 1.77 0.20; Si(s) -0.83 3.88 -1.42; Ni(s) -1.16 5.88 -0.31; Ni(s) 1.22 3.61 -0.48; Ni(s) -2.89 4.11 0.04"}, "notes_on_the_results": {"doubts": ["It moves an atom of the slab by 0.8 Å, so it doesn't simply lie on the face as that was cut."]}, "run_times": ["a search for a fragment's poses with the learned potential PET-MAD (88 atoms): 884 s on 16 vCPUs (AMD EPYC).", "relaxations with a learned potential, and not DFT (88 atoms): 21 s on one shared H100.", "rev-vdW-DF2 relaxation of a slab, 6 runs (72 to 88 atoms): 23 to 260 s each on 16 vCPUs (AMD EPYC).", "rev-vdW-DF2 single point on a slab, with a search for lower electronic states, 4 runs (72 to 88 atoms): 17 to 410 s each on 16 vCPUs (AMD EPYC, Intel Xeon).", "r²SCAN+rVV10 single point on a slab, with a search for lower electronic states, 2 runs (72 to 88 atoms): 100 to 182 s each on 16 vCPUs (AMD EPYC).", "optB88-vdW single point on a slab, with a search for lower electronic states, 2 runs (72 to 88 atoms): 37 to 55 s each on 16 vCPUs (AMD EPYC).", "RPBE single point on a slab, with a search for lower electronic states, 2 runs (72 to 88 atoms): 30 to 41 s each on 16 vCPUs (AMD EPYC).", "rev-vdW-DF2 force constants of an adsorbate by finite differences in the DFT code, 3 runs (88 atoms): 407 to 495 s each on 16 vCPUs (AMD EPYC)."]}